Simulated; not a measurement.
{"molecule": "RhCp(CO)(PF3)", "what": "The cross section and rate for the ionisation of carbonyl(cyclopentadienyl)(trifluorophosphine)rhodium by electrons, with its polarisability, in the gas", "formula": "C6H5F3OPRh", "ligands": {"Cp": "cyclopentadienyl", "CO": "carbonyl", "PF3": "trifluorophosphine"}, "about": "Each species is calculated as one molecule in vacuum, in its lowest form found. Molecules are chosen to fill series, and some have never been made.", "series": ["The ions of MCp(CO)(PF3), in the gas", "The ions of RhCp(CO)L (L neutral), in the gas"], "method": {"structure": "The lowest form found of the neutral, a singlet, from starts that the learned potential OrbMol-v2 proposed. It was relaxed in ωB97X-D3(BJ), in PySCF.", "cross_section": "The binary-encounter-Bethe (BEB) model of Kim and Rudd (Phys. Rev. A 50, 3954), a formula with no fitted constant, on the binding and kinetic energies of Hartree–Fock orbitals from PySCF 2.15.1. Those are in def2-TZVP. The level with the largest share (96%) of the orbital that ωB97X-D3(BJ)'s ion lacks is moved to ωB97M-V's vertical ionisation energy, as is any that lies above that, and the others keep Hartree–Fock's energies, which are often too deep. The rates depend strongly on those levels, so they're rougher than the peak. It's the total over all the ions that a collision gives, but leaves out excitation followed by autoionisation. Orbitals of like energies are listed together. Atoms beyond Ne have that basis uncontracted, and SBKJC core potentials, after Huo and Kim (Chem. Phys. Lett. 319, 576). Ionisation from those cores is left out.", "on_G₀W₀'s_levels": "The same sum, on ωB97X-D3(BJ)'s orbitals in that basis, with their binding energies from PySCF's G₀W₀ (density-fitted, by analytic continuation), and with no level moved. Each estimates a band of the photoelectron spectrum, without spin–orbit coupling, though beyond about 20 eV a real band often breaks up into satellites. Levels that DFT puts deeper than 40 eV only keep DFT's energies, and are marked so. A level's make-up is Löwdin's, in the free atoms' orbitals.", "dipole_and_polarisability": "ωB97M-V without its VV10 term, in PySCF, with all electrons in x2c-TZVPPall and diffuse functions. The polarisability is the electronic part alone, from the dipole in small static fields."}, "checks_against_measurements": ["On 1 measured peak cross section of a transition metal's compound, BEB on Hartree–Fock's levels is off by 0.30 Å² (2.0%), but that is too few to judge. BEB on G₀W₀'s levels is off by 9.7%.", "The rates, and the cross sections away from the peak, aren't checked.", "On 23 measured first photoelectron bands of transition metals' compounds (mostly closed shells), G₀W₀ is off by a mean of 0.25 eV (2.6%) and at most 0.7 eV, which passes the limit of 5% that was set beforehand. Their deeper levels aren't checked.", "On 16 measured polarisabilities (of hydrides, halides, three metallocenes and OsO4), ωB97M-V is off by a mean of 0.31 Å³ (3.6%), which passes the limit of 6% that was set beforehand, as do its trends. It had no case like this one, so this counts as unchecked."], "vertical_ionisation_energy_eV": {"ωB97M-V": 7.78, "PBE0-D3(BJ)": 7.72, "r²SCAN-D4": 7.68, "B2GP-PLYP-D3(BJ)": 7.82}, "Hartree–Fock_orbitals_[binding_eV,kinetic_eV,electrons]": [[7.9, 38.7, 2, "moved to the ionisation energy"], [10.0, 34.4, 2], [10.5, 65.0, 2], [11.7, 69.5, 2], [12.1, 56.1, 2], [12.5, 64.7, 2], [14.3, 41.2, 2], [15.0, 36.9, 6], [15.9, 34.7, 2], [15.9, 42.1, 2], [17.4, 53.3, 4], [18.2, 54.0, 2], [18.4, 89.8, 4], [18.7, 85.0, 2], [19.8, 60.7, 2], [19.8, 81.8, 2], [19.9, 48.1, 2], [20.7, 36.6, 4], [21.1, 67.5, 2], [21.7, 74.6, 4], [22.0, 66.2, 2], [25.2, 62.7, 2], [26.7, 41.3, 4], [32.5, 38.2, 2], [40.8, 77.4, 2], [44.6, 104.7, 4], [46.1, 92.7, 2], [64.9, 64.8, 6], [102.4, 43.2, 2], [306.9, 436.0, 12], [561.9, 794.4, 2], [716.8, 1013.4, 6]], "BEB_cross_section_Å²": {"8 eV": 0.0446, "10 eV": 0.481, "12 eV": 1.26, "15 eV": 2.85, "20 eV": 6.38, "30 eV": 13.2, "50 eV": 19.8, "70 eV": 21.9, "100 eV": 22.2, "200 eV": 18.8, "500 eV": 11.7, "1000 eV": 7.25}, "its_peak": {"eV": 89, "Å²": 22.3}, "BEB_rate_coefficient_for_Maxwellian_electrons_m³_per_s": {"kT = 2 eV": {"value": 7.1e-16, "with_the_methods'_highest_and_lowest_ionisation_energies": [7e-16, 7.4e-16]}, "kT = 3 eV": {"value": 4.5e-15, "with_the_methods'_highest_and_lowest_ionisation_energies": [4.5e-15, 4.6e-15]}, "kT = 5 eV": {"value": 2.6e-14, "with_the_methods'_highest_and_lowest_ionisation_energies": [2.6e-14, 2.6e-14]}, "kT = 10 eV": {"value": 1.4e-13, "with_the_methods'_highest_and_lowest_ionisation_energies": [1.4e-13, 1.4e-13]}}, "on_G₀W₀'s_levels": {"G₀W₀_levels_[binding_eV,kinetic_eV,electrons,make-up]": [[7.7, 45.1, 2, "61% C 2p, 24% Rh 4d"], [8.5, 65.1, 2, "76% Rh 4d"], [9.5, 69.3, 2, "86% Rh 4d"], [9.8, 38.3, 2, "72% C 2p"], [10.5, 66.0, 2, "73% Rh 4d"], [10.7, 52.4, 2, "51% Rh 4d, 42% C 2p"], [12.9, 49.2, 2, "37% C 2p"], [13.7, 37.2, 6, "75% C 2p"], [14.3, 45.4, 2, "46% C 2p"], [14.5, 35.9, 2, "66% C 2p, 25% H 1s"], [15.5, 53.5, 2, "60% O 2p, 30% C 2p"], [15.6, 92.9, 2, "100% F 2p"], [15.7, 78.8, 2, "66% F 2p, 21% O 2p"], [15.8, 56.8, 2, "28% O 2p, 25% C 2p"], [15.9, 62.7, 2, "39% O 2p, 31% F 2p"], [15.9, 88.1, 2, "94% F 2p"], [17.1, 80.8, 4, "96% F 2p"], [18.0, 29.0, 2, "52% C 2p, 28% H 1s"], [18.3, 62.0, 2, "64% F 2p"], [18.7, 49.4, 2, "32% C 2p, 27% F 2p"], [18.8, 56.5, 4, "38% F 2p, 24% C 2p"], [18.8, 62.0, 2, "30% O 2p, 24% C 2s"], [18.9, 62.7, 2, "55% F 2p"], [22.3, 62.4, 2, "56% F 2p, 25% P 3s"], [23.0, 42.3, 4, "55% C 2s, 29% C 2p"], [27.4, 38.8, 2, "62% C 2s, 25% C 2p"], [34.4, 78.5, 2, "57% O 2s"], [38.0, 105.4, 4, "88% F 2s"], [39.5, 90.1, 2, "75% F 2s"], [57.0, 65.3, 4, "98% Rh 4p", "DFT's"], [57.7, 64.8, 2, "97% Rh 4p", "DFT's"], [90.6, 43.9, 2, "95% Rh 4s", "DFT's"], [280.9, 435.5, 12, "99% C 1s", "DFT's"], [525.0, 793.7, 2, "100% O 1s", "DFT's"], [674.9, 1012.8, 6, "100% F 1s", "DFT's"]], "BEB_cross_section_Å²": {"8 eV": 0.0574, "10 eV": 0.693, "12 eV": 1.95, "15 eV": 4.16, "20 eV": 9.04, "30 eV": 17.1, "50 eV": 24.4, "70 eV": 26.5, "100 eV": 26.5, "200 eV": 22.1, "500 eV": 13.6, "1000 eV": 8.38}, "its_peak": {"eV": 84, "Å²": 26.8}, "BEB_rate_coefficient_for_Maxwellian_electrons_m³_per_s": {"kT = 2 eV": 1e-15, "kT = 3 eV": 6.4e-15, "kT = 5 eV": 3.6e-14, "kT = 10 eV": 1.8e-13}, "agreement": "Its first level, at 7.69 eV, is 1% below ωB97M-V's vertical ionisation energy. Its peak is 20% above that on Hartree–Fock's levels, and its rate at kT = 3 eV is 42% above theirs."}, "in_ωB97M-V": {"dipole_moment_D": 2.74, "mean_polarisability_Å³": 18.5}, "atoms_in_ωB97X-D3(BJ)_Å": "Rh 0.000 0.000 0.000; C 0.517 -1.217 1.767; C 1.493 -1.555 0.767; C 2.188 -0.369 0.452; C 1.712 0.688 1.327; C 0.720 0.151 2.170; H -0.174 -1.917 2.236; H 1.628 -2.531 0.304; H 2.980 -0.266 -0.288; H 2.087 1.710 1.344; H 0.169 0.680 2.946; C -0.067 1.128 -1.479; O -0.098 1.822 -2.388; F -2.344 -2.117 -0.478; P -2.016 -0.593 -0.316; F -3.089 -0.298 0.787; F -2.814 -0.059 -1.548", "run_times": ["ωB97X-D3(BJ) relaxations of a neutral species, with its vibrations, and its single points in four functionals and with spin–orbit coupling, and its ions at that structure, its Hartree–Fock orbitals and its dipole in small fields, in PySCF (17 atoms): 1,987 s on 16 vCPUs (AMD EPYC).", "ωB97X-D3(BJ) single points of a neutral and its cation, with the neutral's Hartree–Fock orbitals and G0W0 levels, in PySCF (17 atoms): 269 s on 16 vCPUs (AMD EPYC)."]}